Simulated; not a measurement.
{"formula": "LiPb2MnO6", "space_group": "R3", "property": "plasma frequency and Fermi velocity", "method": {"name": "r²SCAN", "program": "The DFT code and BoltzTraP2 26.3.1", "known_error": "In our tests on 28 metals, its plasma frequencies missed the measured ones by 13% in the median and were mostly too high, most of all in the magnets Fe and FeSn, at 1.7 and 2.6 times the measured."}, "notes": ["BoltzTraP2 interpolated the bands from 294 irreducible k-points. The sums over the Fermi surface are at 300 K, without spin–orbit coupling. The plasma frequency is Drude's, unscreened. All electrons are taken to have one mean free path λ, which isn't calculated. Correlations that make electrons heavier are left out.", "These are the figures of the magnetic order that is given, and can change much with that order.", "The remaining notes are on the crystal's structure and ground state.", "Without a U, r²SCAN can turn an insulating oxide or halide with moments into a metal.", "r²SCAN can give a metal moments that are too large, or that the real one lacks, and can choose the wrong order."], "values": {"plasma_frequency_eV": 1.29, "rms_fermi_velocity_1e5_m_per_s": 2.76, "resistivity_times_mean_free_path_1e-16_ohm_m2": 85.4, "lowest_plasma_frequency_eV": 1.15, "highest_plasma_frequency_eV": 1.53, "resistivity_times_mean_free_path_along_best_axis_1e-16_ohm_m2": 60.3, "resistivity_times_mean_free_path_along_worst_axis_1e-16_ohm_m2": 108, "spin_polarisation_of_current_percent": 20}, "structure": {"cell": {"a": 5.366, "c": 14.303}, "sites": [["Li", "3a", 0, 0, 0], ["Pb", "3a", 0, 0, 0.2272], ["Pb", "3a", 0, 0, 0.7415], ["Mn", "3a", 0, 0, 0.5257], ["O", "9b", 0.0251, 0.2948, 0.6104], ["O", "9b", 0.0823, 0.7357, 0.1224]], "relaxed_in": "r²SCAN", "starting_structure": "a calculated one from the Alexandria database"}, "ground_state": {"method": "r²SCAN", "program": "dft", "energy_above_hull_meV_per_atom": 64, "magnetic_order": "ferromagnetic"}, "notes_on_the_results": {"notes": ["The plasma frequency is 1.15 eV in the ab plane and 1.53 along c, with a root mean square of 1.29.", "The resistivity times λ is 108 × 10⁻¹⁶ Ω m² in the ab plane and 60.3 along c, with a harmonic mean of 85.4.", "The mean plasma frequency is 1.00 eV for the majority spin and 0.82 eV for the minority spin, which add in squares. In these sums the two spins have 0.03 and 0.07 states per eV and atom, with root-mean-square velocities of 3.80 and 2.11 × 10⁵ m/s. With one relaxation time, the current's spin polarisation is 20%, in favour of the majority spin."]}, "run_times": {"this_property": ["r²SCAN single point with band energies, 3 runs (10 atoms, 1,024 k-points, spin-polarised): from 24 s (bands at 294 k-points) to 31 s (bands at 320 k-points) on 16 vCPUs, summing to 82 s.", "BoltzTraP2, band interpolation and Boltzmann transport, 2 runs (10 atoms, 2 bands): 2 s (125 irreducible k-points) and 2 s (294 irreducible k-points) on 4 vCPUs (Intel Xeon).", "Together these used 22 vCPU-minutes."]}}